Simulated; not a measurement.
{"property": "formation energy and charge levels of a defect in a 2D semiconductor or insulator", "host": "monolayer MoSSe (Janus 2H)", "formula": "MoSSe", "defect": "Ta on a site of Mo", "symbol": "Ta_Mo", "series": ["Atoms on a site of Mo, in monolayer MoSSe, with what is put in changing", "Monolayers with Ta on the site of a cation, with the host changing"], "method": "Plane-wave PAW DFT in our DFT code, on a free-standing monolayer that repeats only in its plane, with no symmetry and no vibrations. r²SCAN+rVV10 made 57 rough relaxations in a cell of 48 sites at one k-point, from different sites, remade bonds, random moves and net spins, and from the lowest neutral shapes among 120 relaxations in the learned potential PET-MAD and in another. r²SCAN+rVV10 relaxed the lowest few at each charge in the main cell of 108 sites at Γ, and HSE06, which has no dispersion here, relaxed the lowest few of those, and each charge's shape at the next. r²SCAN+rVV10 also tried HSE06's lowest. rev-vdW-DF2 relaxed only r²SCAN+rVV10's lowest, or failing that HSE06's. Each of these three functionals has its own lattice, which is held. Forces were brought under 0.025 eV/Å. The charges from −2 to +2 were tried. The screened hybrid is a single point on HSE06's structure. It is r²SCAN with a share of exact exchange that follows the sheet's calculated screening, from 6% at short range to 100% at long range. Spin–orbit coupling is only in the values that name it, which are single points with any moment along the normal. Each listed charge's lowest state in the main cell was tested by our DFT code's search for lower electronic states. A charged cell is corrected to a lone defect by our own form of the dielectric-slab correction (after Komsa and others, Phys. Rev. X 4, 031044), with r²SCAN+rVV10's static polarisabilities and the far atoms' potentials.", "lab_check_and_known_error": "This kind missed its lab check for levels, sites and ionisation energies, and passed it for the type of doping. The levels were measured by tunnelling in Mo and W dichalcogenides on substrates, while these sheets are free, and are themselves uncertain by 0.1 to 0.35 eV. With spin–orbit shifts added, HSE06's one-electron levels missed 21 measured depths by 0.30 eV on average (14% of the gap, against a mark of 10%), mostly by being shallower, and ordered 87% of clearly different pairs rightly. Its charge transition levels missed 12 by 0.29 eV (15%), the screened hybrid's by 0.27 (14%), and both ordered only 55% rightly. HSE06 had the measured type of doping in 24 of 26 cases, and the site, shape or spin in 10 of 14, some of them measured on thicker crystals, and two hosts' ionisation energies missed by 3% on average. Before doubtful measurements were set aside those were 25 of 29, 10 of 15 and, for three hosts, 6%. No formation energy was checked against a measurement. In r²SCAN+rVV10, and mostly in Mo and W dichalcogenides, a cell about twice as large moved formation energies and levels by 0.02 eV on average (under 1% of the mean energy or gap), though a shallow carrier's can move by 0.2. In that functional VASP repeated 49 formation energies to 0.02 eV on average (0.7% of their mean size), and 99 levels to under 0.01 eV (0.3% of the gap). In 59 cases from across this kind, a search with three times the starts found an HSE06 state that was over 0.1 eV lower (4% of a typical gap) at 10 of 195 charges, by up to 0.85 eV, though at none in a Mo or W dichalcogenide.", "definitions": "A defect counts as named while its guests stay near their sites and no other atom leaves its own by most of a bond. Other defects of the same atoms, such as swaps, weren't searched in full. Charge transition levels are thermodynamic, between the lowest shapes and spins found at each charge, and include the weakly screened energy of charging a sheet in vacuum. Of the band gaps, only the screened hybrid's and G₀W₀'s have that energy too, so a level just beyond another method's edge (a negative depth) can be inside a free sheet's gap. The screened hybrid's depths can be a few tenths of an eV too large, as its gap is mostly wider than G₀W₀'s and lacks spin–orbit coupling. A substrate or a dielectric would narrow the gap, and make donors and acceptors shallower. A carrier spreads over the cell if its mean weight on the outer half of the atoms is over 60% of that on all. A charge that is only such a carrier isn't counted, and a method that doesn't hold a charge has no value for its levels. A defect that is positive at mid-gap acts as a donor, and one that is negative as an acceptor, while a neutral one may still be a deep trap. There two charges are given where a level lies within 0.1 eV, and a neutral defect's spread carrier counts as given up. The screening length is 2π times the in-plane polarisability. One-electron levels are Kohn–Sham eigenvalues above that method's valence band, aligned by the far atoms with no charge correction. They're among the ten bands on either side of the last filled one, less those that spread over the cell. Without spin or spin–orbit coupling each holds two electrons. HSE06's solid reservoirs have r²SCAN+rVV10's cells, which are scaled to its own minimum unless they hold layers, chains or molecules. In a limit that is rich in one of the host's elements, the monolayer sets the other's, and no further compound is considered. A method in which the monolayer is unstable against its elements has no such limits. Heights count from the bent sheet, and nearest atoms are in Å from the defect's middle, with z along the normal. Moments are Hirshfeld's. A small v is a vacancy.", "notes": ["Ta_Mo(+1) has another spin within 0.05 eV in HSE06, so its spin is undecided.", "At the charge +2, HSE06 didn't hold a further hole at the defect.", "At the charge -2, r²SCAN+rVV10 didn't hold a further electron at the defect.", "In the screened hybrid the charge +1 is stable over less than 0.15 eV, which is within the method's error."], "host_values": {"vacuum": "Energies count from the mean of the two faces' vacuum levels. In HSE06 that of the S face, at positive z, lies 0.78 eV above the Se face's.", "lattice_constants_Å": {"HSE06": [3.215], "r²SCAN+rVV10": [3.237], "rev-vdW-DF2": [3.236]}, "bonds_in_HSE06_Å": {"Mo–S": [2.4], "Mo–Se": [2.5]}, "band_gap_eV": {"HSE06": 2.1, "screened hybrid": 2.59, "r²SCAN+rVV10": 1.67, "rev-vdW-DF2": 1.61, "r²SCAN+rVV10 with spin–orbit coupling": 1.6, "G₀W₀ from r²SCAN, on HSE06's structure": 2.33}, "valence_band_from_the_vacuum_eV": {"HSE06": -6.07, "screened hybrid": -6.33, "r²SCAN+rVV10": -5.88, "rev-vdW-DF2": -5.86, "r²SCAN+rVV10 with spin–orbit coupling": -5.82}, "static_screening_length_in_r²SCAN+rVV10_Å": 46.3, "formation_energy_eV_per_formula_unit": {"HSE06": -2.58, "r²SCAN+rVV10": -2.38, "rev-vdW-DF2": -2.23}}, "formation_energy_when_neutral_eV": {"from bcc Ta and bcc Mo": {"HSE06": -0.36, "r²SCAN+rVV10": -0.35, "rev-vdW-DF2": -0.2}}, "charge_with_the_Fermi_level_at_mid_gap": {"HSE06": "-1", "screened hybrid": "-1", "r²SCAN+rVV10": "-1", "rev-vdW-DF2": "-1"}, "charges_stable_within_the_gap": {"HSE06": [0, -1], "screened hybrid": [1, 0, -1]}, "charge_transition_levels": [{"transition": "(+1/0)", "from_the_vacuum_eV": {"HSE06": -6.21, "screened hybrid": -6.19, "r²SCAN+rVV10": -6.12, "r²SCAN+rVV10 with spin–orbit coupling": -6.07}, "above_the_valence_band_eV": {"HSE06": -0.14, "screened hybrid": 0.14, "r²SCAN+rVV10": -0.24, "r²SCAN+rVV10 with spin–orbit coupling": -0.25}, "below_the_conduction_band_eV": {"HSE06": 2.25, "screened hybrid": 2.45, "r²SCAN+rVV10": 1.91, "r²SCAN+rVV10 with spin–orbit coupling": 1.85}}, {"transition": "(0/-1)", "from_the_vacuum_eV": {"HSE06": -5.4, "screened hybrid": -5.39, "r²SCAN+rVV10": -5.36, "rev-vdW-DF2": -5.39, "r²SCAN+rVV10 with spin–orbit coupling": -5.35}, "above_the_valence_band_eV": {"HSE06": 0.66, "screened hybrid": 0.94, "r²SCAN+rVV10": 0.52, "rev-vdW-DF2": 0.47, "r²SCAN+rVV10 with spin–orbit coupling": 0.47}, "below_the_conduction_band_eV": {"HSE06": 1.44, "screened hybrid": 1.65, "r²SCAN+rVV10": 1.14, "rev-vdW-DF2": 1.14, "r²SCAN+rVV10 with spin–orbit coupling": 1.13}}], "agreement_of_the_methods": "HSE06, r²SCAN+rVV10 and rev-vdW-DF2 agree on the sign of the formation energy from the elements, and span 0.16 eV, or 44% of the largest. HSE06, screened hybrid, r²SCAN+rVV10 and rev-vdW-DF2 agree on its charge at mid-gap. From the vacuum, the 3 functionals' (+1/0) levels span 0.09 eV, or 4% of HSE06's gap. From the vacuum, the 4 functionals' (0/-1) levels span 0.04 eV, or 2% of HSE06's gap.", "states": [{"charge": 1, "method": "HSE06", "net_spin_μB": 2, "structure": "One Ta lies 0.07 Å along the normal and 0.05 Å sideways from a site of Mo, with 3 S at 2.42 (×2) and 2.45 Å, 3 Se at 2.56 (×2) and 2.59 Å and 6 Mo at 3.20 (×2), 3.29 (×2) and 3.33 (×2) Å.", "largest_moments_μB": ["Mo 0.31", "Mo 0.31", "Mo 0.30", "Mo 0.30", "Ta 0.23", "S 0.05"], "Bader_charges_e": ["Ta +1.82"], "one_electron_levels_in_the_gap_eV": {"HSE06": ["1.87: up, empty, 75% on Mo, 13% on Se, 11% on S", "0.40: down, empty, 61% on Mo, 16% on S, 14% on Se, 9% on Ta", "0.52: down, empty, 51% on Mo, 25% on S, 13% on Ta, 11% on Se"], "r²SCAN+rVV10 with spin–orbit coupling": ["0.08: empty", "0.15: empty"]}, "charge_correction_eV": 0.72, "nearest_atoms": ["Ta 0.00 0.00 0.18", "S 1.64 -1.00 1.65", "S -0.05 1.92 1.65", "S -1.70 -0.98 1.64", "Se -1.68 -0.97 -1.53", "Se -0.05 1.87 -1.57", "Se 1.60 -0.98 -1.57", "Mo 1.59 2.78 0.11", "Mo 3.20 -0.01 0.11", "Mo -1.66 2.84 0.12", "Mo 1.63 -2.85 0.12", "Mo -3.33 -0.04 0.13", "Mo -1.70 -2.86 0.13"], "next_states_found": [{"higher_by_eV": {"HSE06": 0.02}, "net_spin_μB": 0, "structure": "One Ta lies 0.07 Å along the normal and 0.05 Å sideways from a site of Mo, with 3 S at 2.41 (×2) and 2.44 Å, 3 Se at 2.56 (×2) and 2.59 Å and 6 Mo at 3.20 (×2), 3.29 (×2) and 3.33 (×2) Å. Its moments are opposed (a broken-symmetry state), so this isn't a true gap between multiplets."}]}, {"charge": 0, "method": "HSE06", "net_spin_μB": 1, "structure": "One Ta lies 0.06 Å sideways from a site of Mo, with 3 S at 2.40 and 2.44 (×2) Å, 3 Se at 2.54 and 2.57 (×2) Å and 6 Mo at 3.20 (×2), 3.24 (×2) and 3.33 (×2) Å.", "largest_moments_μB": ["Mo 0.32", "Mo 0.32", "Ta 0.12"], "Bader_charges_e": ["Ta +1.80"], "one_electron_levels_in_the_gap_eV": {"HSE06": ["2.02: up, empty, 77% on Mo, 12% on Se, 11% on S", "0.61: down, empty, 54% on Mo, 21% on S, 13% on Se, 12% on Ta"], "r²SCAN+rVV10 with spin–orbit coupling": ["0.16: empty"]}, "nearest_atoms": ["Ta 0.00 0.00 0.14", "S 1.62 -0.94 1.64", "S -0.05 1.94 1.62", "S -1.70 -0.92 1.62", "Se -0.05 1.92 -1.58", "Se -1.69 -0.92 -1.58", "Se 1.59 -0.92 -1.62", "Mo 1.57 -2.78 0.09", "Mo 3.19 0.04 0.09", "Mo 1.58 2.83 0.10", "Mo -1.66 -2.79 0.10", "Mo -1.66 2.88 0.11", "Mo -3.33 0.00 0.11"]}, {"charge": -1, "method": "HSE06", "net_spin_μB": 0, "structure": "One Ta lies on a site of Mo, with 3 S at 2.43 Å, 3 Se at 2.56 Å and 6 Mo at 3.24 Å.", "Bader_charges_e": ["Ta +1.78"], "one_electron_levels_in_the_gap_eV": {"HSE06": ["0.12 (×3): filled, 63% on Mo, 17% on S, 13% on Se, 6% on Ta"], "r²SCAN+rVV10 with spin–orbit coupling": ["0.13 (×4): filled"]}, "charge_correction_eV": 0.74, "nearest_atoms": ["Ta 0.00 0.00 0.11", "S 0.00 1.90 1.62", "S 1.65 -0.95 1.62", "S -1.65 -0.95 1.62", "Se 1.64 -0.94 -1.61", "Se -1.64 -0.95 -1.61", "Se 0.00 1.89 -1.61", "Mo -1.62 2.81 0.08", "Mo 1.62 -2.81 0.08", "Mo 1.62 2.81 0.08", "Mo -3.24 0.00 0.08", "Mo -1.62 -2.81 0.08", "Mo 3.24 0.00 0.08"]}], "run_times": ["r²SCAN+rVV10 single point in our DFT code (48 atoms): 18 s on 4 vCPUs (AMD EPYC).", "r²SCAN+rVV10 rough relaxations of the search, up to eight in turn, in our DFT code, 14 runs (48 atoms): 52 to 1,159 s each on 4 vCPUs (AMD EPYC, Intel Xeon).", "relaxations with a learned potential, and not DFT (48 atoms): 7 s on one shared H100.", "relaxations with the learned potential PET-MAD, and not DFT (48 atoms): 60 s on 16 vCPUs (Intel Xeon).", "r²SCAN+rVV10 single point in our DFT code, 5 runs (108 atoms): 32 to 188 s each on 16 vCPUs (AMD EPYC, Intel Xeon).", "r²SCAN+rVV10 relaxation in our DFT code, 6 runs (108 atoms): 106 to 351 s each on 16 vCPUs (AMD EPYC, AMD EPYC 9755, Intel Xeon).", "HSE06 single point in our DFT code (108 atoms): 18 s on one H200.", "HSE06 relaxation in our DFT code, 6 runs (108 atoms): 17 to 33 s each on one H100.", "HSE06 search for a lower electronic state in our DFT code, 3 runs (108 atoms): 43 to 53 s each on one H100.", "r²SCAN+rVV10 search for a lower electronic state in our DFT code, 3 runs (108 atoms): 698 to 896 s each on 16 vCPUs (Intel Xeon).", "screened hybrid single point in our DFT code (108 atoms): 24 s on one H200.", "screened hybrid single point with a search for a lower electronic state in our DFT code, 3 runs (108 atoms): 39 to 93 s each on one H100.", "rev-vdW-DF2 single point in our DFT code (108 atoms): 30 s on 16 vCPUs (AMD EPYC).", "rev-vdW-DF2 relaxation with a search for a lower electronic state in our DFT code, 3 runs (108 atoms): 160 to 470 s each on 16 vCPUs (AMD EPYC, Intel Xeon).", "r²SCAN+rVV10 spin–orbit single point in our DFT code (108 atoms): 14 s on one H200.", "r²SCAN+rVV10 spin–orbit single point with a search for a lower electronic state in our DFT code, 3 runs (108 atoms): 20 to 62 s each on one H100."]}